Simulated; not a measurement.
{"formula": "Na2S2O3", "space_group": "P2_1/c", "property": "point defect", "of": {"defect": "Na vacancy", "site_is_one_of": [["Na", "4e", 0.0464, 0.1967, 0.1236], ["Na", "4e", 0.4177, 0.6261, 0.7046]]}, "method": {"name": "r²SCAN supercell at one k-point, searched from several starting structures in PBEsol, corrected for its size, and set against HSE06's band edges", "program": "VASP 6.6.1, with our DFT code for the band edges and the permittivity, and pydefect 0.10.1 for the correction"}, "notes": ["Charges from +3 to −1 were calculated, in a supercell of 56 atoms whose images lie 10.0 Å apart. There, at one mean-value k-point, away from Γ, VASP relaxed 16 defect structures with PBEsol, and then, with r²SCAN, the best at each charge that the defect held. A relaxation stops, often at its first step in the second functional, once it is predicted to gain under 4 meV more in the first or 8 meV in the second, and that gain is counted. One that runs out of steps may have up to 50 meV left. The size correction (after Kumagai and Oba) uses a static permittivity of 5.3 to 6.7 by axis.", "Only the nearest neighbours are listed, so longer bonds may be left out.", "The remaining notes are on the crystal's structure and ground state.", "The gap in r²SCAN is typically 20 to 30% too narrow, by our tests."], "caution": "Some of these results are doubtful; see the notes after them.", "values": {"stable_charges": null, "transition_levels": null, "formation_energy_with_fermi_level_at_valence_band_top_eV": null, "formation_energy_with_fermi_level_in_mid_gap_eV": null}, "structure": {"cell": {"a": 8.48, "b": 8.077, "c": 6.4, "beta": 96.81}, "sites": [["Na", "4e", 0.0464, 0.1967, 0.1236], ["Na", "4e", 0.4177, 0.6261, 0.7046], ["S", "4e", 0.2331, 0.5479, 0.2044], ["S", "4e", 0.2883, 0.1047, 0.4753], ["O", "4e", 0.1182, 0.0372, 0.824], ["O", "4e", 0.1634, 0.7041, 0.1163], ["O", "4e", 0.3834, 0.5857, 0.3394]], "relaxed_in": "r²SCAN", "starting_structure": "a measured one from the Crystallography Open Database"}, "ground_state": {"method": "r²SCAN", "program": "our DFT code", "energy_above_hull_meV_per_atom": 44, "magnetic_order": "none"}, "notes_on_the_results": {"notes": ["The band edges are HSE06's, by our DFT code, 5.7 eV apart. Aligned by the mean electrostatic potential, HSE06's valence-band top lies 0.55 eV below r²SCAN's, and its conduction-band bottom 0.29 eV above r²SCAN's, whose gap is 4.84 eV with the supercell's settings. Unless it is said below, a deep level stays put while those edges move, so its depth changes by that edge's shift.", "The defect's levels aren't settled, since at a charge of +1 a run didn't finish or didn't settle, and at a charge of +3 the whole cell rearranged. Started from the same rearrangement, the perfect supercell gains nothing that matters in PBEsol, so the rearrangement is the defect's own, and reaches too far for this cell.", "The study goes on without counting those runs of the defect, so none of the numbers below is settled. That leaves no calculated state at a charge of +3, though one there may be stable. It may lie far lower, so any formation energy below may be far too high, and any charge beyond those that were calculated is a guess. As the Fermi level rises through the gap, the defect's charge goes from +1 to −1. (+1/−1) lies 1.56 eV above the valence-band top and 4.12 eV below the conduction-band bottom. It takes more than one electron at once (negative U), and there the charge 0 lies 0.42 eV higher.", "At a charge of +1, one S atom nearby moves 1.9 Å towards the site, and then has 2 S at 2.00 to 2.14 Å, while one other S atom moves 1.7 Å towards the site. At a charge of −1, its 4 nearest O (at first 2.34 to 2.56 Å away) move about 0.15 Å outwards, and its nearest S (at first 2.85 Å away) moves about 0.1 Å outwards.", "Formation energy, not settled: 0.62 eV with the Fermi level in mid-gap (0.33 eV at the valence-band top and −2.23 eV at the conduction-band bottom), under the conditions of growth that favour the defect most, with a chemical potential, counted from the element at 0 K, of −2.13 eV for Na, in equilibrium with elemental S and solid Na₂S₅ from the Materials Project. Under the conditions that favour it least, it costs 0.03 eV more. Where the energy is below zero, the defect would form until it had moved the Fermi level. These energies put the crystal 44 meV per atom above its competing phases of other formulas, so it is taken as level with them, which narrows the chemical potentials' range or fixes them.", "At a charge of +1 the defect can capture an electron from the conduction-band bottom, which frees 3.70 eV. Its luminescence isn't settled, since its levels aren't, so these numbers are only for information. The atoms then move, by 10.8 amu^½ Å in mass-weighted distance, and give 2.77 eV to phonons, so the emission peaks at 0.93 eV. Of that relaxation, 0.41 eV is the correction for the cell's size, mostly for the ions' polarisation beyond it. The motion and its forces are only those within the cell. By the forces that set off that motion, the phonons' mean energy is 45 meV, and so the Huang–Rhys factor is 62. That makes the band 0.83 eV wide at half its height in the cold, and 0.99 eV at 300 K. The two states' parabolas cross 0.08 eV up, which is the classical barrier to capture without light. Any error in HSE06's gap passes into these energies. This capture is at the level (+1/0), 1.98 eV above the valence-band top and 3.70 eV below the conduction-band bottom. That isn't among the levels above, since the state at a charge of 0 misses being stable by 0.42 eV where it comes nearest. In that state, with one unpaired electron and 85% of the atoms' spin on two S, one S atom nearby moves 1.6 Å towards the site, and then has 1 S at 2.04 Å.", "At a charge of +3 and +1 at least one starting structure didn't settle, or rearranged the whole cell, and is left out. It didn't settle on every site, so a lower one may have been missed.", "These further numbers aren't settled. A state at a charge of +3 isn't counted, since the whole cell rearranged. If it is counted, then by r²SCAN's own states, at +3, +1, 0 and −1, (+3/+1) lies 0.35 eV above the valence-band top."], "on_the_method": {"known_error": "This sort of defect wasn't checked systematically, but donors' levels deeper than 0.1 eV were 0.4 eV from measured ones on average, and anion vacancies' 0.6 eV; formation energies were 0.5 eV off for Schottky and Frenkel pairs, nearly all in halides, and a like calculation of neutral oxygen vacancies was 0.8 eV off."}}, "run_times": {"this_property": ["Our DFT code, r²SCAN single point (28 atoms, 24 k-points): 21 s on 4 vCPUs (Intel Xeon).", "Our DFT code, HSE06 single point with band energies (28 atoms, 12 k-points, bands at 2 k-points): 82 s on 16 vCPUs (Intel Xeon).", "Our DFT code, r²SCAN single point with band energies (28 atoms, 54 k-points, bands at 4 k-points): 9 s on 16 vCPUs (Intel Xeon).", "Our DFT code, r²SCAN DFPT Γ-point phonons, permittivity and Born charges with their ground state (28 atoms, 24 k-points, further k-points of its own for the field's response): 1.9 min on 16 vCPUs (Intel Xeon).", "pydefect, finite-size charge corrections, 17 runs: 1 to 3 s each on 4 vCPUs, summing to 33 s.", "Its runs, timed or not, include those on the perfect crystal, and any on an element, but not those behind its hull of competing phases."]}}